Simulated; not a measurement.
{"subject": "Diffusion of one Re adatom on bare NiSi(010), in the setting Pnma, whose b is the shortest axis", "series": ["Adatoms on bare NiSi(010), in the setting Pnma, whose b is the shortest axis, in which the adatom changes", "Re adatoms on bare faces of compounds and semiconductors, in which the substrate changes"], "substrate": "The cell has Ni₄₀Si₄₀ and one adatom, in 10.18 × 11.09 Å at 90°, and is 22.1 Å high. The slab was cut from the bulk crystal, with 5 atomic layers. The lowest 2 are held at the bulk's places. Its lattice constants are r²SCAN+rVV10's. This five-layer slab takes a (1×2) distortion of up to 0.5 Å, which is calculated and not a measured one, and an adsorbate can change it. So a structure in which the slab's atoms have moved far can count some of that gain as binding. The clean slab was relaxed in each semilocal method, also from one random shake, which found nothing lower by over 0.02 eV.", "method": {"r²SCAN+rVV10": "Plane-wave PAW in the DFT code, with a cutoff of 510 eV (the middle of a smooth one), 3 × 3 k-points centred on Γ, Gaussian smearing of 0.15 eV extrapolated to zero, and a dipole correction. Spin is collinear, with a free moment. Each site and saddle is converged to 0.03 eV/Å on DFT's own forces, and each saddle's DFT curvature along its path is negative or nearly zero, unless a doubt says otherwise. Forces had an SCF tolerance of 1e-6 eV an atom, which is looser than the default. Each energy had the default, and the program's search for lower electronic states.", "rev-vdW-DF2": "Converged in the same way in the same cell, with a cutoff of 420 eV. Its points began at r²SCAN+rVV10's, and it had no search of its own for other sites or paths.", "RPBE": "Converged in the same way in the same cell, with a cutoff of 420 eV. Its points began at r²SCAN+rVV10's, and it had no search of its own for other sites or paths.", "search": "The learned potential PET-OMat-S v1.0.0, corrected to this case's 46 r²SCAN+rVV10 points, proposed the structures. From 25 unlike places it found 3 sites and traced 11 paths between sites. Exchange with the surface's atoms isn't covered. Every energy here is DFT's, but which sites a saddle joins, and the stability of each point in other directions, rest on that corrected potential.", "left_out": "The energies have no zero-point or thermal part, and no spin–orbit coupling. The cell is neutral, and the surface has no defects but those named."}, "known_errors": ["Against 87 measured barriers on flat faces, mostly of metals, r²SCAN+rVV10's median error is 26% (0.08 eV), more often too high than too low, which misses our mark of 20%. Between cases that share an adatom or a substrate and differ by over 0.1 eV, it has the right order in 169 of 186 pairs, with a mean error of 47% of the mean difference. The measurements have errors too, and those of different laboratories sometimes differ severalfold. Only 9 of them aren't on metals (Ge(001), Si(001), TiO2(110), graphene), and there the median error is 31% (0.09 eV), or 26% in PBEsol.", "Against 26 measured adsorption energies of metal atoms, nearly all on metals, r²SCAN+rVV10's median error is 26% (0.53 eV; always guessing the measured median gives 15%), and it binds too strongly in 21. That misses our mark of 10%.", "A harder search from other starts, begun on another potential, was made for 19 random cases of this sort (4 slower ones, on the less symmetric faces above all, had not ended, and may do worse). It changed 1 of 18 barriers by over 0.03 eV (+0.12 eV), and 3 more had a value in only one of the searches. Rearranged structures are only met by chance, and it met one over 0.1 eV below the usual search's lowest in 4 of those cases. In one its lowest site was 0.1 eV (3%) lower.", "Thicker or wider slabs of this sort weren't tried with an adatom."], "meanings": "An adsorption energy is from the clean slab and the free atom, and is negative where the atom binds. A barrier for hopping is the highest saddle on the lowest route that was found from the adatom's lowest site to a copy of it, less that site's energy. A structure counts as rearranged, and not as a site, if an atom of the slab has left its place, or if the adatom lies over 2 Å below where it would touch the slab from above (by covalent radii).", "doubts": ["Some of these results are doubtful; see the notes after them."], "energies_eV": {"barrier for hopping, in the easiest direction": {"r²SCAN+rVV10": 2.479, "rev-vdW-DF2": 2.523, "RPBE": 2.382}, "adsorption energy": {"r²SCAN+rVV10": -7.009, "rev-vdW-DF2": -7.052, "RPBE": -6.172}}, "agreement_between_methods": ["The barrier for hopping spans 0.141 eV among these 3 methods, or 6% of their mean size.", "The adsorption energy spans 0.880 eV among these 3 methods, or 13% of their mean size.", "They agree on the sign of each energy that more than one of them gives."], "rates_per_second": {"about": "At 25, 100, 250 and 400 °C, for crossing one copy of that saddle from the site that its barrier counts from, by transition-state theory with no tunnelling or recrossing. Every method takes r²SCAN+rVV10's prefactors, which treat the adatom alone, on a held slab, as a quantum harmonic oscillator. The prefactors haven't been checked against measurements, and an error of 0.1 eV in a barrier changes a rate 49-fold at 25 °C and 5.6-fold at 400 °C.", "hopping, in the easiest direction": {"prefactor": "6.8e12, 6.7e12, 6.6e12, 6.6e12 (from vibrations of 4.5, 4.8 and 4.9 THz at the site, and 3.6 and 4.5 THz across the saddle)", "r²SCAN+rVV10": "8.5e-30, 2.2e-21, 8.7e-12, 1.8e-6", "rev-vdW-DF2": "1.5e-30, 5.6e-22, 3.3e-12, 8.5e-7", "RPBE": "3.7e-28, 4.5e-20, 7.5e-11, 9.7e-6", "fastest_over_slowest": "2.4e2, 80, 23, 11"}}, "routes_in_r²SCAN+rVV10": {"barrier for hopping, in the easiest direction": "Routes of this height span the whole plane. On the corrected potential one of them has 6 moves, of 4.3, 0.2, 3.2, 3.2, 0.2 and 4.3 Å, and advances by (-5.1, 0.0) Å. A move of under 0.3 Å is the surface's own rearrangement, such as a dimer's flip."}, "sites_and_saddles_in_r²SCAN+rVV10": {"lowest site": {"nearest_neighbours_A": "1 Si at 2.31, 1 Si at 2.34, 1 Si at 2.37, 1 Si at 2.52, 1 Ni at 2.52, 1 Ni at 2.61, 1 Ni at 2.72", "height_over_the_clean_slab's_outermost_atom_A": 0.54, "most_displaced_atom_of_the_slab": "Ni, by 1.31 Å, with its neighbours 2 Si at 2.25, 1 Si at 2.28, 1 Si at 2.44, 1 Ni at 2.50, 1 Re at 2.52, 1 Ni at 2.59 Å", "adatom's_Bader_charge_e": -0.79, "adatom's_Hirshfeld_moment_muB": 0.0, "change_in_the_work_function_eV": 0.06, "atoms_around_the_adatom_A": "Re 0.00 0.00 0.00; Si -0.15 -1.13 -2.01; Si -2.30 -0.24 -0.37; Si 0.34 2.32 -0.35; Si 2.45 -0.42 -0.40; Ni 1.11 -2.25 -0.24; Ni 1.28 0.80 -2.13; Ni -1.26 1.34 -2.01; Ni -1.34 -2.57 -0.54; Si 2.08 -2.75 -2.21; Ni -1.38 3.83 -0.54; Si 2.13 2.93 -2.04"}, "saddle of the hop": {"energy_over_the_lowest_site_eV": 2.479, "nearest_neighbours_A": "1 Si at 2.29, 1 Si at 2.34", "height_over_the_clean_slab's_outermost_atom_A": 1.38, "most_displaced_atom_of_the_slab": "Si, by 0.17 Å", "adatom's_Bader_charge_e": -0.66, "adatom's_Hirshfeld_moment_muB": 2.78, "cell's_moment_muB": 2.77, "change_in_the_work_function_eV": -0.12, "adatom's_rough_share_of_the_motion_along_the_path": 0.89, "atoms_around_the_adatom_A": "Re 0.00 0.00 0.00; Si 1.28 -1.33 -1.36; Si -1.44 1.29 -1.33; Ni -0.42 -0.28 -2.86; Ni -0.54 -2.60 -1.35; Si 0.45 1.92 -2.89; Ni 2.12 0.33 -2.85; Ni 1.95 2.71 -1.41; Ni -0.54 3.45 -1.49; Si -2.05 -1.90 -2.88; Ni -2.99 0.32 -2.82; Si 3.69 1.34 -1.38"}}, "clean_surface": {"work_function_eV": {"r²SCAN+rVV10": 4.83, "rev-vdW-DF2": 4.97, "RPBE": 4.65}, "top_layer's_d_band_centre_from_the_Fermi_level_eV": {"r²SCAN+rVV10": {"Ni": -1.93}}}, "free_atom": {"moment_muB": {"r²SCAN+rVV10": 5.0, "rev-vdW-DF2": 5.0, "RPBE": 5.0}}, "notes_on_the_results": {"doubts": ["At the lowest site an atom far from the adatom has moved by 0.7 Å, so its energy probably depends on the cell's size."]}, "run_times": ["r²SCAN+rVV10 relaxation of a clean slab (80 atoms): 416 s on 16 vCPUs (AMD EPYC).", "search for sites and paths on the learned potential PET-OMat-S v1.0.0 (81 atoms): 720 s on 8 vCPUs (Intel Xeon).", "r²SCAN+rVV10 single points that steer the search in the DFT code, 15 runs (81 atoms): 15 to 25 s each on one H100.", "search for sites and paths on the learned potential PET-OMat-S v1.0.0, corrected to the DFT points so far, 4 runs (81 atoms): 296 to 1,486 s each on 8 vCPUs (AMD EPYC, Intel Xeon).", "r²SCAN+rVV10 points that settle a minimum, and its search for lower states, in the DFT code, 3 runs (81 atoms): 43 to 60 s each on one H100.", "r²SCAN+rVV10 points that settle a saddle, and its search for lower states, in the DFT code, 2 runs (81 atoms): 42 to 70 s each on one H100.", "r²SCAN+rVV10 single point of a clean slab, with the search for lower states, in the DFT code (80 atoms): 361 s on 16 vCPUs (AMD EPYC).", "r²SCAN+rVV10 states of a free atom in the DFT code (1 atoms): 32 s on 8 vCPUs (AMD EPYC).", "r²SCAN+rVV10 single points for the adatom's vibrations in the DFT code, 3 runs (81 atoms): 23 to 39 s each on one H100.", "rev-vdW-DF2 relaxation of a clean slab, 2 runs (80 atoms): 69 to 359 s each on 16 vCPUs (AMD EPYC).", "rev-vdW-DF2 single point of a clean slab, with the search for lower states, in the DFT code (80 atoms): 268 s on 16 vCPUs (AMD EPYC).", "rev-vdW-DF2 states of a free atom in the DFT code (1 atoms): 17 s on 8 vCPUs (AMD EPYC).", "rev-vdW-DF2 points that settle a minimum, and its search for lower states, in the DFT code (81 atoms): 42 s on one H100.", "rev-vdW-DF2 points that settle a saddle, and its search for lower states, in the DFT code, 2 runs (81 atoms): 43 to 45 s each on one H100.", "RPBE relaxation of a clean slab, 2 runs (80 atoms): 72 to 284 s each on 16 vCPUs (AMD EPYC).", "RPBE single point of a clean slab, with the search for lower states, in the DFT code (80 atoms): 242 s on 16 vCPUs (AMD EPYC).", "RPBE states of a free atom in the DFT code (1 atoms): 10 s on 8 vCPUs (AMD EPYC).", "RPBE points that settle a minimum, and its search for lower states, in the DFT code (81 atoms): 42 s on one H100.", "RPBE points that settle a saddle, and its search for lower states, in the DFT code, 2 runs (81 atoms): 33 to 35 s each on one H100."]}